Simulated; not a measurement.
{"formula": "Sr2CaLaIr", "space_group": "P4/mmm", "property": "Mössbauer parameters", "of": {"nucleus": "193Ir"}, "method": {"name": "r²SCAN", "program": "dft", "known_error": "These runs use's own PAW data, which differ from the ground state's."}, "notes": ["Spin–orbit coupling is left out, which can move the gradients at and beside Ir. In our tests it moved some heavy elements' by next to nothing, and Bi's in Bi₂Se₃ by over half."], "values": {"sites": {"Ir": {"isomer_shift_mm_per_s": 3.41, "quadrupole_splitting_mm_per_s": 3.17, "Vzz_1e21_V_per_m2": 20.6, "asymmetry": 0, "Vzz_axis": "along c (towards a neighbouring La)"}}}, "structure": {"cell": {"a": 6.064, "c": 5.506}, "sites": [["Sr", "2e", 0, 0.5, 0.5], ["Ca", "1a", 0, 0, 0], ["La", "1c", 0.5, 0.5, 0], ["Ir", "1d", 0.5, 0.5, 0.5]], "relaxed_in": "r²SCAN", "starting_structure": "a calculated one from the Alexandria database"}, "ground_state": {"method": "r²SCAN", "program": "dft", "energy_above_hull_meV_per_atom": null, "magnetic_order": null}, "notes_on_the_results": {"notes": ["The parameters are for atoms at rest. Velocities are for the γ ray of 73 keV. The splitting has the sign of eQVzz, for the ground level's tabulated quadrupole moment Q of +751 mb (Stone, IAEA, INDC(NDS)-0833, 2021).", "By Löwdin's projections in the DFT code, Ir's d orbitals hold 8.23 electrons, and dxy + dx²−y² − (dxz + dyz)/2 − dz² is +0.21, with z along the axis of Vzz. These counts move charge from anions to cations, so they compare only between sites with like neighbours, and to about 0.03 electron. A positive imbalance makes Vzz more positive, but uneven p orbitals, which aren't counted, often outweigh it.", "The isomer shift is against Ir metal, from the density at the nucleus by a straight line that is fitted to the measured shifts of 7 sites. So few sites make the known error itself unsure, and five of them are complex ions, which we calculated in salts of our own choice.", "The remaining notes are on the crystal's structure and ground state.", "We don't give the energy above the hull, which is in doubt."]}, "run_times": {"this_property": ["r²SCAN single point with electric field gradients (5 atoms, 1,960 k-points): 87 s on 4 vCPUs (Intel Xeon).", "r²SCAN single point with electric field gradients on a coarser k-mesh as a check (5 atoms, 972 k-points): 23 s on 4 vCPUs (Intel Xeon).", "r²SCAN single point (5 atoms, 432 k-points): 20 s on 4 vCPUs (Intel Xeon).", "Together these used 8.7 vCPU-minutes."]}}